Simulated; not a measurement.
{"formula": "CaCO3", "space_group": "P-1", "property": "elastic stiffness", "method": {"name": "r²SCAN, from the stresses under strains of about 1% with the atoms relaxed, at 0 K", "program": "dft", "known_error": "In our tests of r²SCAN on semiconductors and insulators without moments, the bulk modulus was typically 6% from the measured one (167 crystals), and the shear modulus 4%, mostly too high (57)."}, "notes": ["The constants are the independent ones, in Voigt's notation, with x along a and y in the plane of a and b.", "The first three moduli are a polycrystal's, as Hill's means of Reuss's and Voigt's bounds, and they give the sound speeds and the Debye temperature. The hydrostatic bulk modulus is a single crystal's, in the limit of zero pressure. The minimum conductivity is Cahill's estimate of what vibrations alone would carry in the same solid fully disordered, at high temperature, and isn't the crystal's.", "An elastically stable crystal can still have unstable vibrations.", "The remaining notes are on the crystal's structure and ground state.", "The gap in r²SCAN is typically 20 to 30% too narrow, by our tests."], "caution": "Some of these results are doubtful; see the notes after them.", "values": {"bulk_modulus_GPa": 64.1, "shear_modulus_GPa": 29.5, "young_modulus_GPa": 76.7, "poisson_ratio": 0.3, "elastically_stable": true, "elastic_constants_GPa": {"C11": 92.6, "C12": 72.2, "C13": 55.6, "C22": 173, "C23": 12.6, "C33": 112, "C44": 22.6, "C55": 29.6, "C66": 55.8, "C14": -6.8, "C15": 11.3, "C16": -5.5, "C24": -15.1, "C25": 1.4, "C26": 9.4, "C34": -10.2, "C35": 23.2, "C36": -3.9, "C45": 3.0, "C46": 13.2, "C56": -1.9}, "density_g_per_cm3": 2.77, "hydrostatic_bulk_modulus_GPa": 55.1, "bulk_modulus_bounds_GPa": [55.1, 73.2], "shear_modulus_bounds_GPa": [21.5, 37.4], "universal_anisotropy_index": 4.0, "bulk_over_shear_modulus": 2.18, "young_moduli_along_x_y_z_GPa": [36.8, 88.3, 55.5], "linear_compressibilities_along_x_y_z_per_TPa": [2.45, 5.34, 10.3], "longitudinal_sound_speed_km_per_s": 6.11, "transverse_sound_speed_km_per_s": 3.26, "mean_sound_speed_km_per_s": 3.64, "debye_temperature_K": 474, "minimum_lattice_thermal_conductivity_W_per_m_K": 1.3}, "measured": ["Measured on CaCO3 (calcite, R-3c): Debye temperature 494.5 K (single crystal, 298 K, from elastic constants, Hill average from single-crystal elastic constants, ultrasonic pulse).", "Measured on CaCO3 (R-3c): Debye temperature 495 K (298 K, from elastic constants, sound velocities).", "Measured on CaCO3 (calcite, R-3c): Debye temperature 494.8 K (single crystal, 298 K, from elastic constants, Hill average from single-crystal elastic constants, ultrasonic pulse).", "Measured on CaCO3 (calcite, R-3c): Poisson's ratio 0.317.", "Measured on CaCO3 (calcite, R-3c): Poisson's ratio 0.316 (298 K, Hill average from measured single-crystal stiffnesses, ultrasonic pulse).", "Measured on CaCO3 (R-3c): Young's modulus 88.3 GPa (polycrystal, pressed powder compact, 8 um particles, extrapolated to zero porosity, beam bending).", "Measured on CaCO3 (calcite, R-3c): Young's modulus 85 GPa.", "Measured on CaCO3 (calcite, R-3c): bulk modulus 76.8 GPa (isotropic polycrystalline average).", "Measured on CaCO3 (calcite, R-3c): bulk modulus 76.8 GPa.", "Measured on CaCO3 (calcite, R-3c): bulk modulus 73.2 GPa.", "Measured on CaCO3 (phase not stated): density 2700 kg/m³ (biological mineral).", "Measured on CaCO3 (trigonal (marble), R-3c): density 2.71 g/cm³.", "Measured on CaCO3 (calcite, R-3c): density 2.7 g/cm³.", "Measured on CaCO3 (R-3c): longitudinal speed of sound 6.57 km/s (298 K).", "Measured on CaCO3 (calcite, R-3c): longitudinal speed of sound 6.41 km/s.", "Measured on CaCO3 (calcite, R-3c): longitudinal speed of sound 6.571 km/s (298 K, Hill average of single-crystal stiffnesses, ultrasonic pulse).", "Measured on CaCO3 (R-3c): shear modulus 32 GPa (295 K, Voigt-Reuss-Hill average of measured elastic constants).", "Measured on CaCO3 (R-3c): shear modulus 31.8 GPa.", "Measured on CaCO3 (calcite, R-3c): shear modulus 32 GPa (298 K, polycrystalline average).", "Measured on CaCO3 (calcite, R-3c): transverse speed of sound 3.24 km/s (isotropic polycrystal average).", "Measured on CaCO3 (calcite, R-3c): transverse speed of sound 3.44 km/s (isotropic average).", "Measured on CaCO3 (calcite, R-3c): transverse speed of sound 3.44 km/s."], "structure": {"cell": {"a": 3.838, "b": 5.016, "c": 6.528, "alpha": 95.61, "beta": 106.39, "gamma": 90.37}, "sites": [["Ca", "2i", 0.1021, 0.3148, 0.2566], ["C", "2i", 0.4937, 0.198, 0.7489], ["O", "2i", 0.2033, 0.7334, 0.1098], ["O", "2i", 0.3176, 0.3827, 0.6415], ["O", "2i", 0.3809, 0.9534, 0.7098]], "relaxed_in": "r²SCAN", "starting_structure": "a calculated one from the Materials Project"}, "ground_state": {"method": "r²SCAN", "program": "dft", "energy_above_hull_meV_per_atom": 7, "magnetic_order": "none"}, "notes_on_the_results": {"notes": ["The crystal is so anisotropic that its polycrystal's shear modulus, and what follows from that, is only a rough guide.", "The remaining notes are on the crystal's structure and ground state.", "The crystal lies 7 meV per atom above another structure of this formula, a measured one (COD 9000965) in space group R-3c."]}, "run_times": {"this_property": ["r²SCAN relaxation in a fixed cell for the elastic constants, 13 runs (10 atoms, 168 k-points): from 7 s to 18 s (both of those: 5 steps) on 16 vCPUs (AMD EPYC), summing to 2.4 min."]}}